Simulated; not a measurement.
{"formula": "Nd2Zn5Pb", "space_group": "Cmcm", "property": "optical response and colour of a metal", "method": {"name": "r²SCAN", "program": "our DFT code", "known_error": "In our tests on 21 metals, its reflectance near 633 nm missed the measured one by 4 percentage points in the median, but by 19 to 28 in copper, TiN and AuAl₂, and in an earlier test by 38 in VN."}, "notes": ["The spectrum is that of independent particles, without local fields or spin–orbit coupling. The free electrons' damping isn't calculated, but taken as 0.1 eV. The transitions between bands are smeared by 0.1 eV, and their lifetimes, which would smooth peaks and dips, are left out.", "A reflectance is a flat surface's at normal incidence, and the colour is that of its mirror reflection in daylight. They and ε are means over polarisations. The film is free-standing and has that mean ε, and the sunlight is AM1.5G. The sphere is far smaller than the wavelength, and a value for a range is a mean over photon energy. The dip is the lowest clear local minimum from 390 to 750 nm, and its place is only rough.", "The 4f electrons of Nd are held in the core, so every transition from or to them is missing.", "The lowest plasmon is taken as the first energy at which ε₁ rises through zero with an ε₂ under 2, or under 5 if that zero is sharp. The strongest peak of energy loss can lie far higher. Over 8 eV ε₁ often grazes zero, so the plasmon can be many eV wide, and another zero could have counted. Its energy hasn't been tested against measurement.", "The remaining notes are on the crystal's structure and ground state.", "Nd is calculated as trivalent, with its 4f electrons held in the core, so their moment and levels are left out. Its PAW file is pslibrary's, regenerated with an added f projector that was set by agreement with VASP.", "The ground state's values with spin–orbit coupling are our DFT code's without it, plus the changes that VASP finds in r²SCAN, since our DFT code can't add it with our PAW files that hold 4f electrons in the core."], "values": {"unscreened_plasma_energy_of_free_electrons_eV": 2.96, "least_unscreened_plasma_energy_over_polarisations_eV": 1.85, "polarisation_of_plasmon_and_onset": "along a", "lowest_plasmon_eV": 13.23, "interband_onset_eV": null, "reflectance_percent": {"450 nm": 56, "550 nm": 51, "633 nm": 50, "650 nm": 52}, "permittivity_at_633_nm": {"ε1": 0.74, "ε2": 19}, "dip_in_reflectance": {"wavelength_nm": 600, "reflectance_percent": 49}, "interband_ε2": {"0.5 eV": 65, "0.75 eV": 42, "1 eV": 34, "1.25 eV": 31, "1.5 eV": 27, "2 eV": 18, "3 eV": 18, "5 eV": 7.6}, "colour_CIELAB": {"L*": 77, "a*": 0, "b*": -5, "C*": 5}, "sunlight_absorbed_by_an_opaque_piece_percent": 43, "daylight_through_a_10_nm_film_percent": 23, "width_of_hyperbolic_range_eV": 0.0, "absorption_of_a_small_sphere_in_water_um2_per_um3": {"400 to 700 nm": 12, "700 to 1350 nm": 5.2}, "mean_interband_ε2_from_800_to_2500_nm": 38}, "structure": {"cell": {"a": 4.436, "b": 16.624, "c": 9.08}, "sites": [["Nd", "4a", 0, 0, 0], ["Nd", "4c", 0, 0.2048, 0.25], ["Zn", "4c", 0, 0.3908, 0.25], ["Zn", "8f", 0, 0.1855, 0.6098], ["Zn", "8f", 0, 0.341, 0.5137], ["Pb", "4c", 0, 0.5536, 0.25]], "relaxed_in": "r²SCAN", "starting_structure": "a measured one from the Crystallography Open Database"}, "ground_state": {"method": "r²SCAN", "program": "our DFT code", "energy_above_hull_meV_per_atom": 3, "magnetic_order_without_4f_moments": "none"}, "notes_on_the_results": {"notes": ["The free electrons' plasma energy is 2.96 eV (4.0 along a, 1.9 along b and 2.6 along c). The plasmon is given for light polarised along a, where the crystal conducts best. That polarisation's ε₁ first rises through zero at 1.53 eV, but with an ε₂ of 17 that is too damped to count as a plasmon. The lowest zero that is sharp, or has little loss, is the plasmon at 13.23 eV.", "For light polarised along a, the ε₂ of the transitions between bands is already over 1 at 0.3 eV, the lowest energy that is looked at, so no onset is given. A clear window, in which it stays under 1 just above the plasmon, is looked for only where the plasmon lies under 5 eV.", "At 633 nm, by axis, ε is 3.2 + 13i along a, −5.6 + 28i along b and 4.6 + 15i along c. Depending on the polarisation, it reflects 43% along a, 63% along b and 45% along c, a contrast of 20 points.", "The absorption of a small sphere of it in water has no strong, clear peak between 0.5 and 5 eV, but rises to 67 μm² per μm³ by 5 eV. The sphere's plasmon needs ε₁ near −3.5 and a small ε₂.", "From 0.3 eV, the lowest energy that is looked at, to 1.52 eV, ε₁ is negative for one polarisation and positive for another, and that is the widest of several such stretches. But to count as hyperbolic it has to be larger in size than ε₂ in both, and no such range is 0.05 eV wide. Within that stretch it comes nearest at 0.39 eV, where ε is −59 + 69i along a, 34 + 70i along b and 13 + 102i along c."]}, "run_times": {"this_property": ["Our DFT code, r²SCAN single point with independent-particle optics (16 atoms, 192 k-points, 116 empty bands): 24 min on 16 vCPUs (AMD EPYC)."]}}